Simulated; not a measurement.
{"formula": "AgGeTeSe", "space_group": "P4mm", "property": "relaxed structure and formation energy", "method": {"name": "r²SCAN+rVV10", "program": "dft"}, "notes": ["A learned potential took the relaxation's first steps, and DFT finished it. No distortion of lower symmetry was looked for, except any that an order of spins or orbitals brings, so the crystal may be unstable against one.", "The values with spin–orbit coupling rest on a further run, with no atom moved. All the others leave it out.", "The hull is built from a list of measured and predicted phases of these elements, in the same method. Most of those were relaxed by a learned potential and then loosely by DFT, which in a few left the potential's cell as it was.", "In our tests the cohesive energies of 22 transition metals missed by 0.4 eV per atom on average, and a compound carries its elements' errors in proportion.", "The states at the Fermi level are averaged over about 0.1 eV.", "Our list of phases has no other structure of this formula, so none was compared."], "caution": "Some of these results are doubtful; see the notes after them.", "values": {"formation_energy_eV_per_atom": -0.101, "energy_above_hull_meV_per_atom": 60, "cohesive_energy_eV_per_atom": 3.21, "band_gap_eV": 0.0, "states_at_fermi_level_per_eV_per_atom": 0.35, "unenhanced_sommerfeld_coefficient_mJ_per_K2_per_mol_of_atoms": 0.83, "density_g_per_cm3": 6.64, "volume_Å3_per_atom": 24.21, "magnetic_order": "none", "formation_energy_with_spin_orbit_eV_per_atom": -0.097, "band_gap_with_spin_orbit_eV": 0.0, "states_at_fermi_level_with_spin_orbit_per_eV_per_atom": 0.36, "dimensions_of_bonding": 3, "is_polar": true, "nearest_neighbours_Å": {"Ge–Se": 2.39, "Ag–Se": 2.78, "Ge–Te": 2.85}, "neighbours": {"Ag": "4 Se at 2.78 Å and 2 Te at 2.86 and 3.53 Å [AgSe₄Te₂ octahedron, uneven bonds, angles 81 to 99°]", "Ge": "1 Se at 2.39 Å and 4 Te at 2.85 Å [GeSeTe₄ square pyramid]", "Te": "4 Ge at 2.85 Å and 2 Ag at 2.86 and 3.53 Å", "Se": "1 Ge at 2.39 Å and 4 Ag at 2.78 Å"}, "shortest_distances_of_other_pairs_Å": {"Ag–Ag": 3.89, "Ge–Ge": 3.89, "Ag–Ge": 3.93}, "lowest_mixture_of_other_formulas": [{"formula": "Ag2Te", "space_group": "P2_1/c", "share_of_atoms": 0.375, "formation_energy_eV_per_atom": -0.081, "structure_is_from": "the Materials Project"}, {"formula": "GeSe2", "space_group": "I-42d", "share_of_atoms": 0.375, "formation_energy_eV_per_atom": -0.301, "structure_is_from": "the Materials Project"}, {"formula": "GeTe", "space_group": "R-3m", "share_of_atoms": 0.25, "formation_energy_eV_per_atom": -0.069, "structure_is_from": "Alexandria"}], "energy_above_that_mixture_meV_per_atom": 60}, "structure": {"cell": {"a": 3.892, "c": 6.392}, "sites": [["Ag", "1a", 0, 0, 0], ["Ge", "1b", 0.5, 0.5, 0.4387], ["Te", "1a", 0, 0, 0.5523], ["Se", "1b", 0.5, 0.5, 0.0652]], "relaxed_in": "r²SCAN+rVV10", "before_relaxation": {"source": "a calculated one from the Alexandria database", "space_group": "Cm", "cell": {"a": 6.903, "b": 5.038, "c": 6.842, "beta": 102.98}, "sites": [["Ag", "2a", 0, 0, 0], ["Ge", "2a", 0.4538, 0, 0.434], ["Te", "2a", 0.8683, 0, 0.5707], ["Se", "2a", 0.3958, 0, 0.0763]]}}, "notes_on_the_results": {"notes": ["The crystal's relaxation moved far from the starting structure.", "The crystal's relaxation began in space group Cm with 4 atoms in the primitive cell, and ended within 0.03 Å of the higher symmetry of space group P4mm.", "Through its 2 Te and 4 Se, Ag shares edges with 4 Ag and 4 Ge, and corners with 6 Ag (Ag–Se/Te–Ag 163 to 180°) and 4 Ge. Through its 4 Te and 1 Se, Ge shares edges with 4 Ag and 4 Ge, and corners with 4 Ag and 4 Ge (Ge–Te–Ge 150°).", "The formation energy is relative to fcc Ag, diamond Ge, trigonal Te and trigonal Se.", "No lower state came from starting with parallel spins."], "on_the_method": {"known_error": "On compounds with a large volume per atom in our tests, it missed measured formation enthalpies by 0.06 eV per atom and volumes by 1.7% on average. Its competing phases and elements may have used any of our builds. Put on one zero, their energies agreed within 0.13 meV per atom in nine of ten, but about one magnetic run in fifty ended in another state."}}, "run_times": {"relaxation_and_ground_state": ["The learned potential PET-MAD, first guess at the structure, which DFT may not use (4 atoms): 15 s on 4 vCPUs (AMD EPYC).", "r²SCAN+rVV10 single point, 4 runs (4 atoms): from 8 s (96 k-points, spin-polarised) to 26 s (384 k-points, spin-polarised, light settings) on 4 vCPUs, summing to 62 s.", "r²SCAN+rVV10 relaxation, 3 runs (4 atoms): from 14 s (384 k-points, 10 steps) to 61 s (2,268 k-points, 7 steps) on 16 vCPUs, summing to 99 s.", "r²SCAN+rVV10 single point with band energies (4 atoms, 432 k-points, bands at 573 k-points): 8 s on 16 vCPUs (AMD EPYC).", "r²SCAN+rVV10 single point with density of states (4 atoms, 1,575 k-points): 13 s on 16 vCPUs (AMD EPYC).", "r²SCAN+rVV10+SOC single point with density of states (4 atoms, 1,575 k-points): 49 s on 16 vCPUs (AMD EPYC).", "Together these used 50 vCPU-minutes."]}}